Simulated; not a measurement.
{"formula": "La12Co6Ga", "space_group": "Im-3", "property": "magnetic ground state among collinear orders", "method": {"name": "r²SCAN", "program": "dft", "known_error": "On metals of V to Ni other than oxides and halides in our tests, it told rightly whether a magnet has a net moment or is an antiferromagnet in 82 of 96, made strong magnets' net moments 14% too large on average, and gave moments to 13 of 22 that have no magnetic order. Its competing phases and elements may have used any of our builds. Put on one zero, their energies agreed within 0.13 meV per atom in nine of ten, but about one magnetic run in fifty ended in another state."}, "notes": ["The moments are spins alone, and a site's is that within a sphere whose radius is about 0.4 of its atom's shortest bond.", "Moments that are too large can reverse the polarisation's sign, as they do in iron.", "r²SCAN puts the magnetic metals Cr, Fe and Co too low in energy beside many of their compounds, so one that has been made can seem unstable, most of all where that element is among its competing phases.", "In our tests r²SCAN made most magnetic metals' net moments too large, a few by over half. A weak moment can be several times too large, and even a large one may not be real."], "caution": "Some of these results are doubtful; see the notes after them.", "structure": {"cell": {"a": 10.136}, "sites": [["La", "24g", 0, 0.19, 0.3077], ["Co", "12e", 0.1118, 0, 0.5], ["Ga", "2a", 0, 0, 0]], "relaxed_in": "r²SCAN", "starting_structure": "a calculated one from the Alexandria database"}, "values": {"magnetic_order": "ferrimagnetic", "kind_of_order_is_decided_in_this_method": false, "net_moment_μB_per_formula_unit": 0.72, "magnetisation_T": 0.016, "site_moments_μB": {"La": [0.0, -0.08], "Co": [0.95, 0.9, -0.98]}, "spin_polarisation_at_fermi_level_percent": -8, "list_of_orders": [{"order": "the ground state's order (spins opposed in 2/3 of the Co–Co pairs at 4.09 Å and 2/3 at 6.52 Å)", "energy_meV_per_magnetic_atom": -15.0}, {"order": "spins opposed in 1/3 of the Co–Co pairs at 4.09 Å and 2/3 at 6.52 Å", "energy_meV_per_magnetic_atom": -11.5}, {"order": "parallel spins", "energy_meV_per_magnetic_atom": 0}, {"order": "spins opposed in all of the Co–Co pairs at 4.09 Å and half at 6.52 Å (0.9 μB on only 2/3 of the Co)", "energy_meV_per_magnetic_atom": 0.3}]}, "ground_state": {"method": "r²SCAN", "program": "dft", "energy_above_hull_meV_per_atom": 75}, "notes_on_the_results": {"notes": ["By their coarse meshes of k-points, the list's energies can be several meV off.", "The polarisation is averaged over about 0.1 eV, and is negative since it favours the minority spin.", "The magnetic order is undecided, since the lowest states are too close to rank with confidence. One of them has opposed spins and no net moment, and the values are for another. Spins are parallel out to 2.27 Å, and opposed in 2/3 of the Co–Co pairs at 4.09 Å.", "This is the lowest state found from ten collinear starts. The list's distances and energies, per Co, are from rougher runs with fewer k-points, on the structure relaxed from parallel spins. With the full k-points, and relaxed only where that promised a gain, this state lies 15.7 meV per Co below parallel spins. Relaxing this order promised next to no gain, so its structure is the one to which the parallel start relaxed. The list leaves out further states, from +0.9 up.", "By our own fit to the orders' energies, the couplings compete. So a non-collinear order, which this search leaves out, is likely to be lower."]}}